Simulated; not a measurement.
{"material": "amorphous TiO₂", "defect": "Bi in place of Ti", "method": "These results are calculated by density functional theory, in the hybrid HSE06 unless a key names another functional. The film is modelled by 6 periodic cells, with no surface, which were chosen from 8 for a low energy and a wide gap. First the learned potential PET-MAD-S 1.6 quenched them from the melt at about 50 K/ps, with springs to keep hot anions from pairing. r²SCAN then aged each by keeping whichever of over 100 local disturbances lowered it, and r²SCAN+rVV10 relaxed it to zero stress. Plain r²SCAN then relaxed its atoms once more. Each site is a random Ti atom of a cell. The film only relaxes about the defect, and isn't melted or annealed with it, so an impurity that was there during growth may be bonded otherwise. Our plane-wave PAW DFT code relaxed each charge at fixed volume and spin, first in r²SCAN (500 eV) from distorted starts and from the neighbouring charges' structures, and then in HSE06 (450 eV) from the best of those, at Γ. Spin–orbit coupling and zero-point motion are left out. Charged cells have Kumagai and Oba's correction, and vertical levels that of Gake et al., both in our own code, with the film's dielectric constants from perturbation theory in r²SCAN, at Γ in one to three of its cells.", "known_error": "In our tests, mostly on vacancies, H and main-group guests in oxides and nitrides, a site's thermodynamic level in HSE06 moved by 0.05 eV in VASP at the same structures (root mean square), by 0.2 in a cell four times as large, and by 0.2 with 60% more starts, which moved a mean of six sites by 0.1. Most hardly moved, and a few by 1 eV or more. Those starts moved HSE06's vertical levels by 0.4 eV, and formation energies in both HSE06 and r²SCAN by 0.2, apart from two sites in Si₃N₄. Where we compared them, HSE06's gaps of such cells lay from about 1.5 eV under measured ones (SiO₂ and AlN) to about 1 over (Nb₂O₅), so whether a level near an edge is in a real film's gap isn't settled.", "check_against_measurements": "In HSE06, eleven vertical levels in amorphous oxides were 0.9 eV from measured absorption, photoemission and detrapping energies (root mean square), which misses our bar of 0.6, though an absorption also has the attraction that these leave out. The error in a change was 1.2 eV, against 2.1 for predicting none. HSE06's thermodynamic levels in two silicate glasses failed against redox potentials in melts: under 80% of pairs were in order, and changes were worse than predicting none. A melt compensates each charge and these cells don't, and the errors follow the defect's charge, by about 1 eV for each unit.", "definitions": "A level is the Fermi level at which two relaxed charges are equal in energy, whatever barrier lies between them. A vertical level keeps the atoms of its first charge, and has no attraction between electron and hole. Each method's edges are its own highest filled and lowest empty levels of the same cell with nothing added. They can be tail states, and they and the film's own traps can lie on the miscoordinated atoms that a fast quench leaves. U is the level at which a charge gains an electron less that at which it loses one. It is given only at sites where every carrier is on or beside the defect, and the spin on the Bi changes in both steps with no bond between anions made or broken, so its mean needn't be the difference of the mean levels. A carrier counts as spread if under about half of it lies in a sphere of 15 atoms' volume. So small a cell can't hold a shallow, hydrogen-like state. A state with no unpaired electron is spin-restricted. Each method has its own state of each charge, which is the lowest that it found, except that one with a spread carrier has to be 0.7 eV lower to count, and one with a carrier trapped elsewhere 0.5 eV. Charges that weren't tried can be lower, as the film itself can trap further carriers. A bond is any contact within 0.45 Å of the covalent radii's sum that no third atom bridges at over 80°. Formation energies have the Fermi level at the method's own valence edge, and exchange atoms with rhombohedral Bi and ω-Ti. They leave out what the glass itself gained, where undoing the defect shows a gain. If the Bi held all the change, its formal valence would be the charge plus 4. An atom's spin or share is that in its Voronoi cell.", "charges_tried": ["+1", "0", "−1", "−2"], "site": "2 of 6", "place_angstrom": [4.55, 10.14, 7.52], "bonds_of_the_Ti_that_was_there_in_r2scan": "O at 1.81, O at 1.96, O at 1.98, O at 2.00, O at 2.00, O at 2.08 Å", "the_host_cells_atoms_by_number_of_bonds_in_r2scan": {"O": {"2": 16, "3": 46, "4": 10}, "Ti": {"5": 8, "6": 26, "7": 2}}, "structure_before_relaxing_made_from_the_r2scan_host": {"lattice_angstrom": [[10.793, -0.065, -0.27], [-0.067, 10.968, -0.284], [-0.276, -0.288, 10.715]], "positions_angstrom": {"O1": [7.68, 6.9, 1.8], "O2": [7.91, 8.21, 5.47], "O3": [10.62, 1.47, -0.19], "O4": [2.48, 8.18, 9.56], "O5": [7.06, 0.1, 5.81], "O6": [9.34, 9.24, 10.44], "O7": [0.48, 2.34, 2.52], "O8": [8.64, 2.74, 4.87], "O9": [9.69, 10.28, 5.7], "O10": [10.11, 0.92, 4.14], "O11": [2.57, 9.88, 7.36], "O12": [8.84, 8.46, 7.78], "O13": [8.07, 4.98, 10.7], "O14": [4.33, 8.24, 6.93], "O15": [4.32, 9.82, 9.29], "O16": [4.97, 2.05, 4.67], "O17": [9.86, 8.01, 3.84], "O18": [8.25, 10.81, 8.24], "O19": [2.88, 0.3, 4.16], "O20": [3.62, 3.24, 7.32], "O21": [2.43, 6.11, 8.13], "O22": [8.29, 9.58, 2.93], "O23": [10.29, 6.23, 5.7], "O24": [3.7, 8.66, 4.06], "O25": [3.19, 6.56, 1.28], "O26": [7.42, 1.4, 3.32], "O27": [0.3, 3.58, 5.52], "O28": [8.16, 3.48, 1.76], "O29": [2.38, 2.29, 10.95], "O30": [8.43, 4.74, 6.47], "O31": [6.6, 2.62, 6.76], "O32": [1.12, 6.57, 0.01], "O33": [5.7, 4.17, 8.3], "O34": [7.05, 7.51, 9.61], "O35": [1.03, 5.68, 3.93], "O36": [1.36, 1.11, 6.26], "O37": [6.39, 9.19, 7.71], "O38": [5.96, 7.65, 3.84], "O39": [5.81, 10.2, 2.46], "O40": [5.01, 2.38, 9.98], "O41": [9.69, 2.17, 7.36], "O42": [9.18, 0.67, 1.75], "O43": [7.97, 2.4, 9.58], "O44": [7.0, 10.34, -0.1], "O45": [4.77, 6.48, 9.31], "O46": [5.75, 0.61, 8.55], "O47": [2.72, 3.16, 4.46], "O48": [0.59, 8.34, 7.14], "O49": [8.39, 5.83, 3.86], "O50": [1.73, 4.38, 1.92], "O51": [5.93, 4.85, 0.42], "O52": [4.22, 0.58, 0.74], "O53": [0.42, 10.17, 2.49], "O54": [2.4, 7.18, 5.72], "O55": [1.58, -0.3, 0.36], "O56": [0.13, 0.1, 8.54], "O57": [4.55, 3.57, 2.22], "O58": [5.46, 7.79, 1.02], "O59": [10.3, 5.99, 1.4], "O60": [1.02, 9.45, 4.84], "O61": [9.71, 6.04, 8.53], "O62": [3.93, 5.65, 4.1], "O63": [3.25, 9.34, 1.69], "O64": [4.84, 5.87, 6.65], "O65": [3.21, 4.57, 9.9], "O66": [4.19, 0.79, 6.79], "O67": [9.92, 4.03, 3.16], "O68": [1.45, 7.81, 3.03], "O69": [10.62, 3.69, 10.07], "O70": [6.11, 4.32, 4.86], "O71": [7.11, 6.44, 7.26], "O72": [6.73, 1.64, 0.95], "Ti73": [6.8, 1.71, 5.08], "Ti74": [9.37, 1.26, 8.88], "Ti75": [3.12, 1.49, 5.43], "Ti76": [2.88, 6.72, -0.52], "Ti77": [1.0, 2.9, 0.78], "Ti78": [0.69, 7.38, 4.84], "Ti79": [9.46, 4.66, 4.98], "Ti80": [5.34, 11.38, 10.14], "Ti81": [0.75, 10.3, 6.89], "Ti82": [3.88, 4.9, 8.06], "Ti83": [4.17, 7.09, 5.09], "Ti84": [10.0, 9.93, 3.7], "Ti85": [7.85, 7.73, 3.62], "Ti86": [5.73, 7.37, 8.01], "Ti87": [4.15, 3.65, 0.41], "Ti88": [9.19, 2.19, 3.0], "Ti89": [4.51, 3.84, 3.96], "Ti90": [1.5, 6.31, 1.97], "Ti91": [8.02, 9.75, 6.44], "Ti92": [6.54, 4.63, 6.6], "Ti93": [3.15, 10.07, -0.01], "Ti94": [9.02, 6.75, 7.08], "Ti95": [10.62, 10.78, 0.53], "Ti96": [1.13, 3.84, 3.64], "Ti97": [7.22, 3.37, 0.14], "Ti98": [9.9, 5.3, 10.18], "Ti99": [4.94, 8.68, 2.54], "Ti100": [7.38, 0.04, 2.01], "Ti101": [5.18, 2.3, 7.91], "Ti102": [2.29, 7.95, 7.55], "Ti103": [6.54, 6.63, 0.21], "Ti104": [10.45, 1.89, 5.76], "Ti105": [2.18, 9.62, 3.31], "Ti106": [7.88, 9.18, 9.34], "Ti107": [8.73, 5.3, 2.02], "Bi108": [4.55, 10.14, 7.52]}}, "gap_in_hse06_ev": 4.27, "gap_in_r2scan_ev": 3.01, "levels": [{"charges": "+1/0", "above_valence_edge_in_hse06_ev": 1.85, "below_conduction_edge_in_hse06_ev": 2.42, "above_valence_edge_in_r2scan_ev": 1.09}, {"charges": "0/−1", "above_valence_edge_in_hse06_ev": 1.28, "below_conduction_edge_in_hse06_ev": 2.99, "above_valence_edge_in_r2scan_ev": 0.57}, {"charges": "−1/−2", "above_valence_edge_in_hse06_ev": 3.66, "below_conduction_edge_in_hse06_ev": 0.61, "above_valence_edge_in_r2scan_ev": 2.9, "notes_on_hse06": ["Here a carrier lies mainly on the film's atoms beyond the defect's first neighbours at charge −2, in a trap that the film has anyway or that the defect made."]}, {"charges": "+1/−1", "above_valence_edge_in_hse06_ev": 1.57, "below_conduction_edge_in_hse06_ev": 2.71, "above_valence_edge_in_r2scan_ev": 0.83}], "vertical_levels": [{"from_charge": "+1", "to_charge": "0", "above_valence_edge_in_hse06_ev": 3.1, "below_conduction_edge_in_hse06_ev": 1.18}, {"from_charge": "0", "to_charge": "+1", "above_valence_edge_in_hse06_ev": 0.77, "below_conduction_edge_in_hse06_ev": 3.5}, {"from_charge": "0", "to_charge": "−1", "above_valence_edge_in_hse06_ev": 2.47, "below_conduction_edge_in_hse06_ev": 1.8}, {"from_charge": "−1", "to_charge": "0", "above_valence_edge_in_hse06_ev": 0.16, "below_conduction_edge_in_hse06_ev": 4.11}], "u_by_charge_in_hse06_ev": {"0": -0.58}, "states_in_hse06": [{"charge": "+1", "unpaired_electrons": 0, "lowest_of_the_charges_tried_at_fermi_levels": "below 1.57 eV", "formation_energy_in_r2scan_ev": 6.61, "correction_included_in_hse06_ev": 0.19, "bonds_of_the_added_Bi": "O at 2.02, O at 2.03, O at 2.07, O at 2.08, O at 2.09, O at 2.11 Å", "unpaired_electrons_tried_in_either_method": [0], "starts": {"HSE06": 1, "r²SCAN": 13}, "largest_force_ev_per_angstrom": 0.045, "relaxed_positions_of_atoms_that_moved_over_0.15_angstrom": {"O48": [0.53, 8.39, 7.28], "O66": [4.21, 0.91, 6.7], "Ti83": [4.02, 7.05, 5.14], "Ti101": [5.21, 2.43, 7.97]}}, {"charge": "0", "unpaired_electrons": 1, "carriers": "on or beside the defect", "formation_energy_in_r2scan_ev": 7.7, "bonds_of_the_added_Bi": "O at 2.11, O at 2.14, O at 2.16, O at 2.17, O at 2.19, O at 2.23 Å", "atoms_with_most_spin": [{"atom": "Bi108", "spin": 0.25}, {"atom": "O66", "spin": 0.2, "from_the_added_atom_angstrom": 2.1, "bonds": "Ti at 1.85, Ti at 2.06, Bi at 2.14 Å"}, {"atom": "O14", "spin": 0.18, "from_the_added_atom_angstrom": 2.2, "bonds": "Ti at 1.97, Ti at 2.12, Bi at 2.17, Ti at 2.20 Å"}], "unpaired_electrons_tried_in_either_method": [1], "starts": {"HSE06": 1, "r²SCAN": 15}, "largest_force_ev_per_angstrom": 0.018, "relaxed_positions_of_atoms_that_moved_over_0.15_angstrom": {"O14": [4.3, 8.07, 7.0], "O20": [3.56, 3.37, 7.58], "O46": [5.78, 0.77, 8.55], "O65": [3.24, 4.67, 10.01], "O66": [4.03, 1.17, 6.83], "Ti75": [2.98, 1.52, 5.34], "Ti82": [3.91, 5.01, 8.16], "Ti83": [4.02, 7.04, 5.17], "Ti101": [5.16, 2.44, 7.98], "Bi108": [4.63, 10.21, 7.2]}}, {"charge": "−1", "unpaired_electrons": 0, "carriers": "on or beside the defect", "lowest_of_the_charges_tried_at_fermi_levels": "above 1.57 eV and below 3.66 eV", "formation_energy_in_r2scan_ev": 8.27, "correction_included_in_hse06_ev": -0.14, "bonds_of_the_added_Bi": "O at 2.19, O at 2.23, O at 2.31, O at 2.32, O at 2.40, O at 2.54 Å", "unpaired_electrons_tried_in_either_method": [0, 2], "starts": {"HSE06": 1, "r²SCAN": 19}, "largest_force_ev_per_angstrom": 0.014, "relaxed_positions_of_atoms_that_moved_over_0.15_angstrom": {"O6": [9.54, 9.19, 10.5], "O14": [4.32, 7.91, 7.06], "O15": [4.73, 9.28, 9.51], "O16": [5.0, 2.05, 4.49], "O19": [2.97, 0.18, 4.2], "O20": [3.43, 3.3, 7.9], "O25": [2.97, 6.73, 1.28], "O30": [8.26, 4.79, 6.36], "O31": [6.38, 2.67, 6.68], "O32": [0.93, 6.61, -0.02], "O35": [0.87, 5.7, 3.98], "O37": [6.56, 9.21, 7.59], "O38": [6.11, 7.72, 3.83], "O39": [5.88, 10.09, 2.3], "O44": [7.24, 10.35, -0.16], "O46": [5.45, 0.53, 8.42], "O52": [4.23, 0.5, 0.41], "O58": [5.43, 7.55, 1.14], "O61": [9.42, 5.96, 8.52], "O62": [3.92, 5.68, 3.92], "O64": [4.55, 5.42, 6.42], "O65": [3.18, 4.67, 10.11], "O66": [3.99, 1.28, 6.68], "O70": [6.15, 4.31, 4.71], "O71": [6.82, 6.47, 7.26], "Ti75": [2.95, 1.57, 5.26], "Ti76": [2.67, 6.7, -0.5], "Ti78": [0.58, 7.42, 5.0], "Ti80": [5.44, 11.16, 9.97], "Ti82": [3.92, 4.99, 8.19], "Ti83": [4.05, 6.89, 5.15], "Ti86": [5.55, 7.91, 8.54], "Ti90": [1.35, 6.36, 2.01], "Ti92": [6.38, 4.7, 6.57], "Ti93": [3.25, 9.92, -0.02], "Ti94": [8.64, 6.69, 7.05], "Ti95": [10.77, 10.79, 0.56], "Ti101": [5.02, 2.37, 7.98], "Ti106": [8.14, 9.14, 9.39], "Bi108": [4.78, 10.19, 6.49]}}, {"charge": "−2", "unpaired_electrons": 1, "carriers": "some trapped elsewhere in the film", "lowest_of_the_charges_tried_at_fermi_levels": "above 3.66 eV", "formation_energy_in_r2scan_ev": 11.18, "correction_included_in_hse06_ev": -0.23, "bonds_of_the_added_Bi": "O at 2.18, O at 2.23, O at 2.32, O at 2.32, O at 2.39, O at 2.54 Å", "atoms_with_most_spin": [{"atom": "Ti88", "spin": 0.76, "from_the_added_atom_angstrom": 6.5, "bonds": "O at 1.99, O at 2.03, O at 2.03, O at 2.05, O at 2.08, O at 2.14, O at 2.19 Å"}], "other_minima": [{"uncorrected_energy_over_this_in_hse06_ev": 0.13, "unpaired_electrons": 1}], "unpaired_electrons_tried_in_either_method": [1], "starts": {"HSE06": 2, "r²SCAN": 18}, "largest_force_ev_per_angstrom": 0.039, "relaxed_positions_of_atoms_that_moved_over_0.15_angstrom": {"O6": [9.55, 9.15, 10.46], "O14": [4.32, 7.92, 7.05], "O15": [4.72, 9.29, 9.5], "O16": [5.01, 2.05, 4.48], "O20": [3.42, 3.3, 7.89], "O25": [2.97, 6.72, 1.29], "O30": [8.24, 4.8, 6.38], "O31": [6.37, 2.67, 6.69], "O32": [0.95, 6.61, -0.04], "O36": [1.27, 1.15, 6.14], "O37": [6.55, 9.22, 7.61], "O39": [5.89, 10.06, 2.27], "O44": [7.24, 10.36, -0.18], "O46": [5.44, 0.53, 8.42], "O52": [4.25, 0.5, 0.43], "O58": [5.41, 7.55, 1.13], "O61": [9.42, 5.96, 8.51], "O62": [3.92, 5.68, 3.92], "O64": [4.54, 5.43, 6.42], "O65": [3.18, 4.66, 10.1], "O66": [3.98, 1.28, 6.67], "O71": [6.81, 6.48, 7.28], "Ti75": [2.91, 1.58, 5.27], "Ti76": [2.68, 6.7, -0.5], "Ti78": [0.58, 7.4, 4.98], "Ti80": [5.44, 11.16, 9.98], "Ti82": [3.91, 5.0, 8.18], "Ti83": [4.07, 6.9, 5.14], "Ti86": [5.54, 7.92, 8.54], "Ti90": [1.34, 6.36, 2.01], "Ti92": [6.36, 4.7, 6.57], "Ti93": [3.25, 9.93, -0.02], "Ti94": [8.63, 6.7, 7.05], "Ti101": [5.01, 2.37, 7.97], "Ti104": [10.32, 1.92, 5.68], "Ti106": [8.12, 9.14, 9.38], "Bi108": [4.78, 10.2, 6.49]}}]}